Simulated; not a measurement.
{"fragment": "AlBrCl", "formula": "AlBrCl", "face": "Al₃Ta(110)", "about": "Part of a network of reactions for the thermal atomic layer deposition of Al3Ta on itself. The slab was cut from the crystal at rev-vdW-DF2's lattice (a = 3.846, c = 8.550 Å), and is 8.1 Å thick, with its lowest 57% of atoms held and Al outermost. In rev-vdW-DF2 it had the lowest surface energy of 23 endings of 9 low-index faces that aren't polar, each in its smallest cell, at chemical potentials midway between those of the film's equilibria with its two neighbouring solids. In rev-vdW-DF2's tests of this slab with Cl, CO and an adatom, a finer k-mesh than the energies' moved an energy of adsorption by up to 0.01 eV (0.7%), a wider cell (where the site was the same) by 0.01 eV (0.6%), and more held layers by 0.04 eV (2.3%), where the percentages are of those energies' mean size.", "method": "Plane-wave PAW DFT. rev-vdW-DF2 made the structures and vibrations, from starts that learned potentials proposed, and r²SCAN+rVV10, optB88-vdW and RPBE are single points on those structures. optB88-vdW is close kin to rev-vdW-DF2, so their agreement shows little, and RPBE has no dispersion, so it binds large fragments too weakly. A star marks what is adsorbed. Each fragment is alone in its cell on a clean face, where a film that grows is crowded and rough. Energies are electronic, with no zero-point energy unless they say so. The slab is Al66Ta18, with its lowest 48 atoms held, in a cell of 1.40 nm² by 25 Å, with a dipole correction. Its k-mesh is 2×2 shifted for structures and 3×3 for energies, which are extrapolated from a Gaussian smearing of 0.2 eV. Each energy had a search for lower electronic states. rev-vdW-DF2's also tested for a magnet, and the other methods have spin only where it found one. Free molecules and solids were relaxed in rev-vdW-DF2 too, in cells and meshes of their own, and each method has one cutoff for them and the slab. Atoms count as bonded within 1.22 times the sum of their covalent radii plus 0.1 Å, and hollows of different stacking aren't told apart. Wavenumbers are with the slab held still, so by the reduced mass the stretch of a bond to one of its atoms is too low, by up to about half where that atom is much the lighter.", "search": "The learned potential PET-MAD relaxed 112 starts, which were made by docking it at random sites. It then tried 64 changes to the lowest. Another learned potential relaxed 144 more starts. DFT relaxed 5 of the proposed structures.", "known_errors": ["Against 9 binding energies of H, O and small molecules on Ru, Rh and Ir, derived from measurements, the mean absolute error was 0.33 eV (29% of the mean size) in rev-vdW-DF2, 0.49 (43%) in r²SCAN+rVV10, 0.33 (29%) in optB88-vdW and 0.29 (25%) in RPBE. In rev-vdW-DF2, all of them were too strong. RPBE's error is mostly that of NH₃ and two alkanes, which it binds too weakly or not at all. In rev-vdW-DF2, 7 differences between them of over 0.2 eV (0.61 on average) were 25% off, and 100% had the right sign. So rev-vdW-DF2 missed our pass mark (0.2 eV and 25%, with differences under 50% off and 85% right in sign). Trends between faces are barely tested. No measured case had a halogen, a precursor or a large ligand, or was on Mo or a compound.", "In all 26 whole reactions that were checked against tabulated enthalpies (of metal halides, carbonyls and RuO₄), all four methods put the way from the gaseous precursor to the film too far uphill, by a mean 1.6 to 1.9 eV a molecule (47% to 57% of the mean size). Their spread doesn't show this error, and how it's shared among the steps is unknown.", "A random 75 early fragments were searched again, about three times as hard and from another seed. In rev-vdW-DF2 that found a state over 0.1 eV lower (3% of a mean formation energy) in 6 of them, by at most 0.8 eV. The larger ones among them had had about 50 to 65 starts on PET-MAD, where later ones have 112."], "first_starts_that_became_something_else_on_PET-MAD": {"AlCl* + Br*": 2, "AlBr* + Cl*": 1}, "formation_energy_eV": {"reaction": "Al(solid) + HBr(g) + HCl(g) → AlBrCl* + H2(g)", "rev-vdW-DF2": -3.29, "r²SCAN+rVV10": -3.43, "optB88-vdW": -3.46, "RPBE": -2.67, "range": "0.79 eV, 25% of their mean size (0.17 eV without RPBE)", "signs": "agree"}, "in_rev-vdW-DF2": {"bonded": "Al to 4 Al and 1 Ta; Br to 1 Al; Cl to 1 Al", "bonds_to_the_slab_Å": {"Al1–Ta(s)": [2.61], "Al1–Al(s)": [2.9, 2.94, 2.94, 2.94], "Br2–Al(s)": [2.9], "Cl3–Al(s)": [2.7]}, "own_bonds_Å": {"Al1–Br2": 2.37, "Al1–Cl3": 2.22}, "bader_charge_e": -0.43, "bader_charges_e": {"Al1": 1.2, "Br2": -0.78, "Cl3": -0.85}, "work_function_eV": {"clean": 4.01, "with_it": 4.24}, "d_band_centre_of_the_bonded_atoms_when_clean_eV": 0.47, "largest_move_of_a_slab_atom_Å": 0.08, "wavenumbers_cm-1": "29 34 53 91 107 131 172 368 415", "structure_Å": "Al1 0.00 0.00 1.37; Br2 1.26 1.40 2.82; Cl3 -1.22 -1.37 2.61; Ta(s) 0.02 0.01 -1.24; Al(s) 1.42 -2.17 -0.03; Al(s) -1.38 2.19 -0.02; Al(s) -1.39 -2.18 0.04; Al(s) 1.43 2.20 0.04"}, "run_times": ["a search for a fragment's poses with the learned potential PET-MAD (87 atoms): 509 s on 16 vCPUs (AMD EPYC).", "relaxations with a learned potential, and not DFT (87 atoms): 31 s on one shared H100.", "rev-vdW-DF2 relaxation of a slab, 6 runs (84 to 87 atoms): 35 to 419 s each on 16 vCPUs (AMD EPYC, Intel Xeon).", "rev-vdW-DF2 single point on a slab, with a search for lower electronic states, 3 runs (84 to 87 atoms): 18 to 255 s each on 16 vCPUs (AMD EPYC).", "r²SCAN+rVV10 single point on a slab, with a search for lower electronic states, 2 runs (84 to 87 atoms): 126 to 310 s each on 16 vCPUs (AMD EPYC).", "optB88-vdW single point on a slab, with a search for lower electronic states, 2 runs (84 to 87 atoms): 29 to 53 s each on 16 vCPUs (AMD EPYC).", "RPBE single point on a slab, with a search for lower electronic states, 2 runs (84 to 87 atoms): 28 to 105 s each on 16 vCPUs (AMD EPYC).", "rev-vdW-DF2 force constants of an adsorbate by finite differences in the DFT code (87 atoms): 278 s on 16 vCPUs (AMD EPYC)."]}